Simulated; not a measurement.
{"formula": "ZrGa3", "space_group": "I4/mmm", "property": "dilute substitutional solute", "of": {"solute": "Cu"}, "method": {"name": "r²SCAN supercell, relaxed in a fixed cell and corrected for its strain", "program": "dft", "known_error": "In pure non-magnetic metals, plain r²SCAN missed 22 measured heats of solution by 0.13 eV on average and up to 0.5, 32 changes of volume by 0.6 Å³ and up to 3.8, with transition metals' the worst, and 18 bindings with a vacancy by 0.07 eV and up to 0.2, and all three heats at saturation were 0.3 to 0.7 eV too high; no compound was checked."}, "notes": ["One atom of Cu took the place of one of Ga or Zr in a supercell of 72 atoms that repeats every 11.9 Å, and the atoms were relaxed in the fixed cell. Each of four unlike sites was calculated.", "An element's sites are numbered in the order in which the structure lists them."], "values": {"replaces": "Ga", "site": ["Ga", "4c", 0, 0.5, 0], "heat_of_solution_from_its_element_eV": -0.23, "chemical_potential_of_the_replaced_atom_for_that_heat_from_its_element_eV": -0.16, "heat_of_solution_at_saturation_eV": -0.07, "change_of_volume_Å3_per_solute_atom": -3.8}, "structure": {"cell": {"a": 3.951, "c": 17.465}, "sites": [["Zr", "4e", 0, 0, 0.1184], ["Ga", "4c", 0, 0.5, 0], ["Ga", "4d", 0, 0.5, 0.25], ["Ga", "4e", 0, 0, 0.3767]], "relaxed_in": "r²SCAN", "starting_structure": "a calculated one from the Materials Project"}, "ground_state": {"method": "r²SCAN", "program": "dft", "energy_above_hull_meV_per_atom": 0, "magnetic_order": "none"}, "notes_on_the_results": {"notes": ["Its heat of solution on Ga1 is −0.23 eV, counted from fcc Cu (space group Fm-3m), so dissolving it gives off heat. That is for the growth of the host that favours the solute most, with a chemical potential, counted from the element at 0 K, of −0.16 eV for Ga, in equilibrium with solid ZrGa₂ from our own calculations. The heat would be −0.08 eV on Ga2, 0.13 eV on Ga3 and 0.89 eV on Zr, in the growth that favours each. So those differences needn't be site preferences. The Cu prefers the site of Ga1 to that of Zr by 1.61 eV where the host is grown poorest in Ga, and the site of Ga1 to that of Zr by 0.96 eV where it is poorest in Zr. At saturation the heat on Ga1 is −0.07 eV, with chemical potentials, counted from the elements at 0 K, of −0.16 eV for Cu and −0.16 eV for Ga, in equilibrium with solid ZrGa₂ from our own calculations and solid ZrCu₆Ga₆ from Alexandria. That heat depends on how stable solid ZrGa₂ and solid ZrCu₆Ga₆ really are, for which only a predicted structure was used. With little or no cost even then, it may dissolve far beyond the dilute limit, or form a compound that isn't listed.", "With the Cu on Ga1, relaxing moves the nearest atoms: 8 Ga by 0.12 Å inwards on average; 4 Zr by 0.05 Å outwards. The Cu stays on the site, and as nearest neighbours has 8 Ga at 2.71 to 2.76 Å and 4 Zr at 2.91 Å. By the cell's stress and the host's bulk modulus, each atom of Cu would shrink the crystal by 3.8 Å³, or 22% of a mean atom's volume. The Cu has next to no moment.", "On Ga2 the Cu would change the volume by −3.1 Å³, and has 8 Ga at 2.75 Å and 4 Zr at 3.06 Å. On Ga3 it would change the volume by −2.5 Å³, and has 8 Ga at 2.64 to 3.13 Å and 4 Zr at 2.84 Å. On Zr it would change the volume by −2.1 Å³, ends 0.92 Å off the site, and has 8 Ga at 2.51 to 2.76 Å.", "No site between the atoms was calculated. Each cell was relaxed again after the Cu had been pushed 0.3 Å off its place, so that no symmetry could hold it. That gained no more than 0.02 eV. A lower form may still have been missed. Zero-point motion and the entropy of vibrations are left out."]}, "run_times": {"this_property": ["Choice of a supercell: 4 s on 16 vCPUs (AMD EPYC).", "r²SCAN single point, 3 runs (8 atoms, 1,125 k-points): 14 to 18 s each on 4 vCPUs (AMD EPYC), summing to 50 s.", "r²SCAN single point, 8 runs (72 atoms): from 42 s (16 k-points, spin-polarised) to 1.9 min (5×5×5 k-mesh) on 16 vCPUs (AMD EPYC), summing to 10 min.", "r²SCAN relaxation in a fixed cell, 12 runs (72 atoms, 16 k-points): from 28 s (4 steps) to 1.9 min (6 steps) on 16 vCPUs (AMD EPYC), summing to 12 min.", "Together these used 6.0 vCPU-hours.", "Its runs, timed or not, include those on the perfect crystal, but not any shared ones behind its elements' energies and its competing phases."]}}